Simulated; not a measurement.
{"formula": "Sc4MgPd5", "space_group": "P4/mmm", "property": "surface energy and work function", "of": {"face": "(1 1 0)", "termination": "Sc4MgPd5, with Sc4MgPd5 at 2.32 Å beneath it as cut"}, "method": {"name": "r²SCAN on a slab", "program": "dft", "known_error": "In our r²SCAN tests, work functions were 0.2 eV too low on average and up to 0.7 (37 faces of 16 crystals), and five elements' mean surface energies within 21% of measurement; compounds' are untested."}, "notes": ["The surface stress is rough: in our test on one face of a metal, it went from 0.8 to 1.9 N/m with the mesh and the thickness.", "The slab is bare and stoichiometric. A learned potential (PET-OMat) chose its cut and starting positions, from which r²SCAN relaxed it. A reconstruction may have been missed, and no other thickness was tried."], "values": {"surface_energy_J_per_m2": 1.26, "work_function_eV": 3.7, "tensile_surface_stress_averaged_over_directions_N_per_m": 1.5, "outer_atoms_move_out_from_slab_middle_A": {"Pd": -0.23, "Sc": 0.02, "Mg": 0.0}}, "structure": {"cell": {"a": 3.279, "c": 16.243}, "sites": [["Sc", "2g", 0, 0, 0.1939], ["Sc", "2g", 0, 0, 0.3978], ["Mg", "1a", 0, 0, 0], ["Pd", "1d", 0.5, 0.5, 0.5], ["Pd", "2h", 0.5, 0.5, 0.0962], ["Pd", "2h", 0.5, 0.5, 0.2954]], "relaxed_in": "r²SCAN", "starting_structure": "a calculated one from the Alexandria database", "slab": {"atoms": 50, "thickness_A": 11.6, "surface_cell": {"a": 4.64, "b": 16.24, "gamma": 90.0}}}, "ground_state": {"method": "r²SCAN", "program": "dft", "energy_above_hull_meV_per_atom": 0, "magnetic_order": "none"}, "notes_on_the_results": {"notes": ["The cut breaks 21.2 Sc–Pd (2.81 to 2.85 Å), 13.3 Pd–Pd (3.28 Å), 10.6 Sc–Sc (3.28 Å), 5.3 Mg–Pd (2.80 Å) and 2.7 Mg–Mg (3.28 Å) bonds per nm², for the two new faces together."]}, "run_times": {"this_property": ["The learned potential PET-OMat, first guess at the structure, which DFT may not use (10 atoms): 12 s on 4 vCPUs (AMD EPYC).", "The learned potential PET-OMat, screening and relaxations of candidate slabs, 4 runs (at most 112 atoms): from 25 s (1 face) to 3.0 min (15 faces) on 16 vCPUs (AMD EPYC), summing to 4.4 min.", "r²SCAN relaxation in a fixed cell, 3 runs (cell with vacuum): from 17 s (10 atoms, 121 k-points, 4 steps) to 2.0 min (40 atoms, 33 k-points, 5 steps) on 16 vCPUs (Intel Xeon), summing to 3.3 min.", "r²SCAN single point, 5 runs: from 13 s (10 atoms, 1,360 k-points) to 2.3 min (50 atoms, 48 k-points, cell with vacuum) on 16 vCPUs, summing to 5.2 min.", "r²SCAN single point (10 atoms, 289 k-points, cell with vacuum): 51 s on 4 vCPUs (AMD EPYC).", "Together these used 3.5 vCPU-hours.", "These runs were for 3 cuts of its faces together."]}}